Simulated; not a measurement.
{"formula": "LaNbO4", "space_group": "Cmc2_1", "property": "elastic stiffness", "method": {"name": "r²SCAN, from the stresses under small strains with the atoms relaxed, at 0 K", "program": "dft", "known_error": "In our tests of r²SCAN on semiconductors and insulators without moments, the bulk modulus was typically 6% from the measured one (167 crystals), and the shear modulus 4%, mostly too high (57)."}, "notes": ["The remaining notes are on the crystal's structure and ground state.", "In a wide-gap oxide of Ti, V, Nb, Ta, Mo or W, the gap in r²SCAN is typically 0 to 15% below the measured edge of absorption, by our tests."], "caution": "Some of these results are doubtful; see the notes after them.", "structure": {"cell": {"a": 3.947, "b": 14.639, "c": 5.682}, "sites": [["La", "4a", 0, 0.1702, 0], ["Nb", "4a", 0, 0.4148, 0.0497], ["O", "4a", 0, 0.0861, 0.5923], ["O", "4a", 0, 0.2998, 0.2585], ["O", "4a", 0, 0.3377, 0.7868], ["O", "4a", 0, 0.4682, 0.4037]], "relaxed_in": "r²SCAN", "starting_structure": "a calculated one from the Alexandria database"}, "values": {"bulk_modulus_GPa": null, "shear_modulus_GPa": null, "young_modulus_GPa": null, "poisson_ratio": null, "elastically_stable": null, "elastic_constants_GPa": null, "density_g_per_cm3": 5.98}, "measured": ["Measured on LaNbO4 (monoclinic, C2/c): density 5.906 g/cm³ (powder, X-ray density, XRD unit cell)."], "ground_state": {"method": "r²SCAN", "program": "dft", "energy_above_hull_meV_per_atom": 33, "magnetic_order": "none"}, "notes_on_the_results": {"notes": ["Two cells with opposite strains lie on average 0.06 meV per atom lower than they would if their stress were linear in the strain, so the stresses give no reliable elastic constants. That happens where the structure is a shallow saddle at 0 K, so that a small strain of either sign tips its atoms off their places.", "A linear fit to the stresses all the same gives, in GPa, C₁₁ = 367, C₁₂ = 74.8, C₁₃ = 149, C₂₂ = 143, C₂₃ = 83.4, C₃₃ = 204, C₄₄ = 60.2, C₅₅ = 93.5, C₆₆ = 43.5 (atoms relaxed under strains of about 1%, x along a and y in the plane of a and b). Hill's mean of those gives a bulk modulus of 134 GPa and a shear modulus of 61.8 GPa. These numbers may be far off, and don't count as results.", "The remaining notes are on the crystal's structure and ground state.", "The crystal lies 33 meV per atom above another structure of this formula, a measured one (COD 1525401) in space group C2/c."]}, "run_times": {"this_property": ["r²SCAN relaxation in a fixed cell for the elastic constants, 7 runs (12 atoms, 135 k-points): from 11 s (4 steps) to 26 s (7 steps) on 16 vCPUs (AMD EPYC), summing to 2.5 min."]}}